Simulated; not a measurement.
{"material": "amorphous Si₅₉B₂₇Li₈P₆ oxide", "family": "silicate glasses and oxynitrides", "design": {"base": "Si", "second": "Li", "second_percent": 8, "third": "B", "third_percent": 27, "fourth": "P", "fourth_percent": 6, "nitrogen": 0}, "nominal_atomic_percent": {"B": 9.73, "Li": 2.88, "O": 63.96, "P": 2.16, "Si": 21.26}, "method": "One cell of this glass, which learned potentials quenched from the melt and DFT then relaxed. One cell's values scatter about the glass's. Springs kept the hot anions from pairing. So fast a quench leaves more disorder than a real glass has, and the composition may really crystallise or unmix. VASP then calculated the cells in r²SCAN+rVV10 at one k-point, without spin. A cell counts as relaxed if no force is over 0.15 eV/Å. A learned potential proposes how the ions follow a strain or a field, and directions in which it slides are pinned. That can leave one cell's modulus a fifth too high. The moduli are Voigt's averages, an upper bound. Neighbours are counted within 1.32 times the cation's usual distance to its three nearest anions, and their means are over the cations. The mean bond length averages each kind of bond's median. The formation energy is from the elements' crystals and molecules, whose runs had their own cutoff and k-meshes, with no correction. The electrons' responses are plain r²SCAN's. The spectrum is of independent electrons on a finer mesh, with the empty bands raised by HSE06's shift. Tauc's line is fitted where α is 30,000 to 200,000 per cm, and no gap is given where it ends well below the cells' lowest transitions. The index is at 633 nm, from ε∞ in a finite field, with that spectrum's dispersion.", "check_against_measurements": {"summary": "Against measurements on dense films and bulk glasses of oxides and oxynitrides, this method's mean error, and its root-mean-square error in a change, were: density 1% low and 5% (45 cases); Young's modulus 18% low and 21% (29 cases); index 1% high and 3% (34 cases); dielectric constant κ 3% low and 37% (76 cases); Tauc gap 13% low and 23% (31 cases, and 1 with no value). Over amorphous materials of all sorts, they were 1% high and 2% for 50 bond lengths, and 1% high and 13% for 53 coordination numbers. No formation energy or thermal conductivity was compared.", "properties": {"density": {"bar": "met", "least_change_taken_as_resolved": "12%"}, "Young's modulus": {"bar": "missed, with an error in a change of 21% (23% among films), against a bar of 11% and 64% for predicting no change", "least_change_taken_as_resolved": "26%"}, "refractive index": {"bar": "missed, with an error in a change of 4.1% among films, against a bar of 3.5% and 19% for predicting no change", "least_change_taken_as_resolved": "7%"}, "dielectric constant κ": {"bar": "missed, with an error in a change of 37% (45% among films), against a bar of 15% and 90% for predicting no change", "least_change_taken_as_resolved": "57%"}, "Tauc gap": {"bar": "missed, with an error in a change of 23%, against a bar of 9% and 39% for predicting no change", "least_change_taken_as_resolved": "26%"}, "mean bond length": {"bar": "missed, with an error in a change of 2.7% among films, against a bar of 2% and 22% for predicting no change", "least_change_taken_as_resolved": "4%"}, "mean coordination number": {"bar": "missed, with an error in a change of 13% (15% among films), against a bar of 10% and 69% for predicting no change", "least_change_taken_as_resolved": "17%"}}}, "atoms_in_the_cell": {"B": 10, "Li": 3, "O": 66, "P": 3, "Si": 21}, "density_g_per_cm3": 2.223, "youngs_modulus_gpa": 61.736, "mean_coordination": 3.73, "mean_bond_length_angstrom": 1.58, "formation_energy_ev_per_atom": -2.779, "bulk_modulus_gpa": 34.772, "shear_modulus_gpa": 25.636, "failures": [], "structure_from_the_learned_potential": {"cubic_cell_side_angstrom": 11.185, "positions_angstrom": {"B": [[9.65, 2.665, 5.895], [4.453, 7.765, 3.934], [1.94, 4.9, 10.569], [5.696, 5.179, 2.004], [4.816, 9.169, 7.068], [6.344, 7.142, 2.572], [7.559, 11.157, 4.25], [7.528, 2.208, 4.684], [5.122, 1.73, 0.084], [9.064, 10.798, 0.262]], "Li": [[0.856, 10.288, 1.211], [6.977, 5.168, 10.835], [2.883, 9.576, 3.406]], "O": [[10.169, 5.865, 5.494], [3.7, 5.471, 6.594], [2.805, 0.805, 8.403], [1.069, 5.07, 9.526], [9.435, 1.346, 6.703], [10.518, 11.037, 0.131], [8.468, 10.859, 8.222], [4.297, 1.879, 3.829], [2.915, 3.178, 5.676], [2.987, 7.72, 3.967], [4.242, 10.379, 7.102], [3.099, 5.579, 10.525], [9.518, 7.783, 3.97], [7.311, 0.934, 5.177], [3.971, 7.883, 0.145], [4.037, 8.046, 7.155], [6.61, 10.887, 3.319], [2.689, 0.604, 5.668], [1.134, 7.594, 8.364], [8.37, 6.321, 10.843], [3.853, 1.681, 10.795], [10.458, 9.338, 8.605], [8.453, 0.993, 11.007], [5.165, 9.93, 1.307], [1.729, 1.871, 3.62], [1.563, 4.111, 0.439], [2.52, 9.662, 1.59], [8.711, 10.605, 1.601], [6.866, 2.576, 3.537], [10.857, 9.494, 2.646], [10.859, 8.335, 6.218], [8.076, 2.044, 8.782], [10.433, 1.12, 8.972], [10.338, 5.9, 8.052], [9.991, 3.602, 6.908], [11.146, 3.356, 2.451], [8.83, 10.612, 4.177], [9.788, 7.41, 1.416], [6.114, 1.537, 10.293], [5.095, 4.185, 2.7], [6.973, 8.342, 2.589], [8.648, 9.753, 10.588], [2.759, 6.121, 1.819], [10.286, 5.069, 0.729], [6.145, 6.534, 7.349], [8.252, 7.624, 6.143], [2.228, 5.252, 4.276], [10.704, 2.57, 11.129], [5.438, 1.969, 1.375], [6.85, 5.88, 2.378], [7.663, 3.428, 10.848], [4.956, 7.154, 2.679], [8.445, 3.02, 5.211], [7.97, 8.242, 8.606], [5.212, 5.505, 0.728], [10.776, 7.017, 10.422], [6.182, 9.111, 6.947], [5.106, 7.047, 4.993], [1.143, 4.893, 6.643], [4.771, 9.2, 3.861], [1.516, 9.983, 7.226], [10.749, 2.441, 4.977], [10.651, 0.832, 2.84], [3.505, 10.31, 10.405], [0.668, 7.017, 3.012], [1.448, 0.871, 10.559]], "P": [[7.596, 2.045, 10.351], [9.713, 6.423, 0.229], [9.126, 1.061, 8.13]], "Si": [[0.293, 6.401, 9.062], [5.403, 2.598, 2.882], [2.183, 6.511, 3.267], [10.713, 4.994, 6.738], [0.426, 8.839, 7.57], [7.14, 7.834, 7.271], [4.727, 6.709, 6.509], [3.749, 9.44, 0.609], [0.051, 3.751, 0.904], [10.548, 7.891, 2.769], [2.945, 0.591, 10.004], [11.056, 1.132, 10.51], [9.723, 10.695, 2.832], [2.772, 11.023, 7.097], [8.904, 9.471, 9.05], [0.132, 2.145, 3.528], [5.886, 9.587, 2.725], [9.705, 7.408, 5.516], [2.499, 4.729, 5.79], [3.795, 6.346, 0.599], [2.924, 1.899, 4.705]]}}, "structure_relaxed_by_dft": {"cubic_cell_side_angstrom": 11.174, "positions_angstrom": {"B": [[9.651, 2.664, 5.903], [4.456, 7.755, 3.93], [1.94, 4.881, 10.555], [5.703, 5.176, 2.005], [4.809, 9.166, 7.07], [6.358, 7.132, 2.571], [7.544, 11.145, 4.264], [7.529, 2.213, 4.686], [5.12, 1.731, 0.084], [9.044, 10.782, 0.27]], "Li": [[0.852, 10.277, 1.195], [6.972, 5.166, 10.801], [2.885, 9.565, 3.406]], "O": [[10.152, 5.849, 5.485], [3.692, 5.465, 6.577], [2.79, 0.822, 8.396], [1.068, 5.058, 9.512], [9.425, 1.341, 6.703], [10.499, 11.024, 0.14], [8.459, 10.847, 8.226], [4.293, 1.874, 3.819], [2.903, 3.172, 5.662], [2.986, 7.712, 3.959], [4.233, 10.378, 7.101], [3.104, 5.56, 10.508], [9.502, 7.769, 3.956], [7.304, 0.939, 5.191], [3.974, 7.874, 0.136], [4.024, 8.04, 7.159], [6.596, 10.89, 3.325], [2.683, 0.602, 5.657], [1.145, 7.588, 8.351], [8.378, 6.321, 10.813], [3.844, 1.68, 10.796], [10.448, 9.323, 8.594], [8.432, 0.981, 10.982], [5.168, 9.929, 1.29], [1.725, 1.86, 3.606], [1.558, 4.1, 0.441], [2.527, 9.654, 1.583], [8.688, 10.605, 1.613], [6.862, 2.572, 3.538], [10.844, 9.489, 2.644], [10.854, 8.319, 6.199], [8.069, 2.044, 8.776], [10.419, 1.114, 8.966], [10.324, 5.908, 8.045], [9.984, 3.595, 6.929], [11.125, 3.359, 2.458], [8.813, 10.589, 4.189], [9.783, 7.411, 1.4], [6.106, 1.536, 10.272], [5.095, 4.181, 2.694], [6.971, 8.343, 2.584], [8.639, 9.726, 10.59], [2.763, 6.118, 1.809], [10.28, 5.075, 0.734], [6.134, 6.526, 7.356], [8.24, 7.617, 6.132], [2.215, 5.247, 4.267], [10.682, 2.569, 11.122], [5.448, 1.962, 1.373], [6.867, 5.872, 2.366], [7.65, 3.418, 10.847], [4.967, 7.123, 2.687], [8.451, 3.024, 5.209], [7.961, 8.23, 8.598], [5.219, 5.498, 0.722], [10.785, 7.01, 10.415], [6.175, 9.102, 6.941], [5.107, 7.057, 5.001], [1.138, 4.894, 6.641], [4.77, 9.193, 3.841], [1.507, 9.982, 7.216], [10.757, 2.446, 4.992], [10.622, 0.838, 2.853], [3.504, 10.302, 10.38], [0.666, 7.014, 2.995], [1.441, 0.86, 10.555]], "P": [[7.585, 2.042, 10.338], [9.712, 6.422, 0.22], [9.115, 1.057, 8.125]], "Si": [[0.303, 6.394, 9.05], [5.402, 2.593, 2.876], [2.178, 6.504, 3.255], [10.697, 4.99, 6.739], [0.426, 8.828, 7.555], [7.132, 7.824, 7.265], [4.718, 6.703, 6.513], [3.752, 9.432, 0.594], [0.042, 3.749, 0.909], [10.533, 7.887, 2.757], [2.938, 0.598, 9.997], [11.038, 1.131, 10.504], [9.705, 10.686, 2.843], [2.764, 11.023, 7.091], [8.895, 9.455, 9.047], [0.128, 2.147, 3.533], [5.887, 9.594, 2.711], [9.69, 7.394, 5.502], [2.487, 4.722, 5.781], [3.802, 6.334, 0.587], [2.919, 1.891, 4.69]]}}, "run_times": ["melt and quench on the learned potential PET-MAD-S 1.6 (with VASP's single points, to correct its pressure), 6 runs (97 to 103 atoms): 4,780 to 5,720 s each on 4 vCPUs (AMD EPYC).", "r²SCAN+rVV10 relaxation in VASP, 6 runs (97 to 103 atoms): 195 to 498 s each on 16 vCPUs (AMD EPYC, Intel Xeon).", "r²SCAN response to a field in VASP, 4 runs (97 to 101 atoms): 588 to 1,085 s each on 16 vCPUs (AMD EPYC, Intel Xeon).", "r²SCAN+rVV10 force constants in VASP, 4 runs (97 to 101 atoms): 259 to 683 s each on 16 vCPUs (AMD EPYC, Intel Xeon).", "r²SCAN+rVV10 elastic constants in VASP, 6 runs (97 to 103 atoms): 520 to 1,804 s each on 16 vCPUs (AMD EPYC, Intel Xeon).", "HSE06 levels in VASP, 4 runs (97 to 101 atoms): 68 to 104 s each on 16 vCPUs (AMD EPYC, Intel Xeon).", "r²SCAN optical spectrum in VASP, 4 runs (97 to 101 atoms): 323 to 557 s each on 16 vCPUs (AMD EPYC, Intel Xeon).", "r²SCAN response to a field in VASP (again, by damped steps, as the Born charges had missed their sum rule), 2 runs (98 atoms): 566 to 1,040 s each on 16 vCPUs (AMD EPYC, Intel Xeon)."]}